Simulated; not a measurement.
{"formula": "HfSiO4", "space_group": "I4_1/amd", "property": "a dopant's or impurity's charge states, levels and formation energy", "of": {"defect": "Al on Si's site"}, "series": ["Guests on Si's site in HfSiO4 (I4_1/amd)", "Al on Si's site in different crystals"], "results": {"r²SCAN": {"method": {"name": "r²SCAN supercell at one k-point, searched from several starting structures in PBEsol, with more supplied afterwards, corrected for its size, and set against HSE06's band edges, with the energies of the states that are stable or nearly so from a larger supercell of 252 atoms", "program": "VASP 6.6.1 for the supercells and the alignment of the band edges, and our DFT code for the host's permittivities, gap in HSE06 and competing phases, with our own scripts for the search, the relaxations and the size correction", "known_error": "As it's run here, 23 levels of single acceptors were 0.20 eV from measured ones on average, or 48% of their mean depth, and mostly too deep. It gave no value for 1 more, which may be the harder ones. The tests of the method as it's run here weren't blind: the calculation, and our rules for which values count, were refined after results on those cases had been seen, though nothing was fitted to them. With earlier builds and no larger supercell, a blind test missed our pass mark on 15 acceptors, whose depths were 0.20 eV from measured ones on average (75% of the mean depth), and mostly too large. Localised holes have come out as much as 0.8 eV too deep, which for Zn in Ga₂O₃ was 108% of the measured depth. Formation energies were checked only for 8 interstitial 3d metals in Si, and were 0.43 eV (16%) from measured ones on average, and mostly too low.", "formation_energies": "They are VASP's, all raised by 0.13 eV, which is our DFT code's difference from it on single points at a charge of −1, each with its own elements. That is because VASP's PAW files here are lighter."}, "values": {"host_band_gap_in_HSE06_eV": 7.25, "stable_charges": [3, 0, -1], "further_charges_may_be_stable": true, "transition_levels": [{"charges": "+3/0", "above_valence_band_eV": null, "below_conduction_band_eV": null}, {"charges": "0/-1", "rests_on": "the carrier's orbital in the distorted cell without it, which avoids self-interaction", "above_valence_band_eV": 1.17, "below_conduction_band_eV": 6.08, "kind": "hole localised at the defect"}], "formation_energy_with_fermi_level_at_valence_band_top_eV": {"+3": 0.32, "+2": 1.33, "+1": 2.47, "0": 2.27, "-1": 3.44}, "formation_energy_with_fermi_level_in_mid_gap_eV": -0.18, "growth_for_these_energies": {"favours_the_defect": "most", "chemical_potentials_from_elements_at_0_K_eV": {"Al": -6.62, "Si": -7.1}, "in_equilibrium_with": ["O₂ gas at 1000 K and 1 bar", "solid Al₂O₃ from the Materials Project", "solid HfO₂ from the Materials Project"]}, "unpaired_electrons": {"+3": 2, "0": 1, "-1": 0}, "capture_of_a_carrier": {"charge_before": 0, "captures": "electron", "zero_phonon_line_eV": 6.08, "relaxation_energy_eV": 1.23, "mean_phonon_energy_meV": 61, "huang_rhys_factor": 20.2, "classical_barrier_to_nonradiative_capture_eV": 4.76, "emission_peak_if_radiative_eV": 4.84, "emission_width_at_300_K_eV": 0.71}}, "bader_charges": {"method": "Bader's partition of r²SCAN's density in our DFT code, on VASP's structures and spins, in units of e. They are usually much smaller than formal charges.", "by_the_cell's_charge": {"+3": {"guest": 2.57, "atom_that_it_replaces": 3.32, "nearest_neighbours": [{"element": "O", "count": 4, "mean_charge": -1.55, "in_the_perfect_crystal": -1.53}]}, "−1": {"guest": 2.57, "atom_that_it_replaces": 3.32, "nearest_neighbours": [{"element": "O", "count": 4, "mean_charge": -1.48, "in_the_perfect_crystal": -1.53}]}}}, "second_code": {"method": "Our DFT code repeated the stable states in r²SCAN as single points on VASP's structures and spins, with its own PAW files and its own energies of the elements. It then searched each for a lower electronic state, with the spin free and the atoms held. The structures, the band edges, any change in a larger supercell and any hydrogen-like estimate are taken from the first calculation, so those aren't checked. For a localised carrier only the closed shell at its structure was repeated, since its energy is taken from that.", "levels_above_valence_band": {"(0/−1)": {"VASP_eV": 1.17, "dft_eV": 1.17, "difference_as_percent_of_the_gap": 0.0}}, "formation_energy_from_the_elements_in_mid_gap": {"VASP_eV": 0.17, "dft_eV": 0.3, "difference_as_percent": 81.2}, "search_by_charge": {"+3": "It found no state more than 0.05 eV lower.", "−1": "It found no state more than 0.05 eV lower."}}}, "HSE06": {"method": {"name": "HSE06 supercell at one k-point, with the atoms relaxed from where r²SCAN left them after a search in PBEsol, and from its own state with a further hole, and from the structures that were supplied afterwards, and corrected for its size, with r²SCAN's changes of energy in a larger supercell of 252 atoms", "program": "Our DFT code, after the semilocal runs in VASP 6.6.1, with our own scripts for the search, the relaxations and the size correction", "known_error": "As it's run here, 22 levels of single acceptors were 0.12 eV from measured ones on average, or 29% of their mean depth. It gave no value for 2 more, which may be the harder ones. The tests of the method as it's run here weren't blind: the calculation, and our rules for which values count, were refined after results on those cases had been seen, though nothing was fitted to them. It usually binds a localised hole less deeply than the study in r²SCAN does."}, "values": {"host_band_gap_eV": 7.25, "stable_charges": [3, -1], "further_charges_may_be_stable": true, "transition_levels": [{"charges": "+3/-1", "above_valence_band_eV": 0.93, "below_conduction_band_eV": 6.32}]}}, "DD-RSH-CAM": {"method": {"name": "DD-RSH-CAM supercell at one k-point, with the atoms relaxed from where r²SCAN left them after a search in PBEsol, and from its own state with a further hole, and from the structures that were supplied afterwards, and corrected for its size, with r²SCAN's changes of energy in a larger supercell of 252 atoms", "program": "Our DFT code, after the semilocal runs in VASP 6.6.1, with our own scripts for the search, the relaxations and the size correction", "known_error": "As it's run here, 20 levels of single acceptors were 0.53 eV from measured ones on average, or 122% of their mean depth, and mostly too deep. We count that as a miss. It gave no value for 4 more, which may be the harder ones. The tests of the method as it's run here weren't blind: the calculation, and our rules for which values count, were refined after results on those cases had been seen, though nothing was fitted to them. Localised holes have come out over 1 eV too deep, which for Li in MgO is over 150% of the measured depth."}, "values": {"host_band_gap_eV": 8.89, "stable_charges": [3, -1], "further_charges_may_be_stable": true, "transition_levels": [{"charges": "+3/-1", "above_valence_band_eV": 2.04, "below_conduction_band_eV": 6.85}]}}}, "agreement": "The functionals r²SCAN, HSE06 and DD-RSH-CAM agree that this defect can turn positive (a donor level) or negative (an acceptor level), but not on its charges: in r²SCAN it is stable at a charge of +3, 0 and −1; in HSE06 and DD-RSH-CAM at +3 and −1. A level counts here however deep it is, and needn't dope the crystal. Further charges may be stable in each. The one level that can be compared is (+3/−1): HSE06 and DD-RSH-CAM put it 13% and 23% of the way up their gaps, and differ by 10% of the gap. Levels that aren't settled in r²SCAN are left out of this comparison, and may differ more. These results aren't independent: they share the structures that were supplied, the hybrids otherwise start from r²SCAN's structures and spins, from each other's, or from their own with a further hole, and try no other charge, and r²SCAN takes HSE06's band edges.", "formation_energy_from_the_elements_in_mid_gap": {"about": "The guest comes from its element at 0 K, and any atom that it replaces returns to its own, so no compound limits their chemical potentials. The Fermi level is in the middle of HSE06's gap, and each method has its own lowest charge there. The elements have r²SCAN's structures and magnetic orders in each method, but for weak moments and moves worth under 0.05 eV, and any change that r²SCAN found in a larger supercell is added in each, unless the notes on HSE06 say otherwise. Unless it's noted otherwise, the r²SCAN and rev-vdW-DF2 values are VASP's, shifted by our DFT code's difference from it on single points in r²SCAN. The HSE06 value comes from the same code and supercells as its levels, with no dispersion forces. The rev-vdW-DF2 value comes from single points in VASP on r²SCAN's structures and spins, at each charge within 0.5 eV of the lowest in r²SCAN. HSE06's and rev-vdW-DF2's formation energies haven't been checked against measurements.", "r²SCAN": {"program": "VASP, shifted towards our DFT code", "charge": -1, "energy_eV": 0.3}, "HSE06": {"program": "our DFT code", "charge": -1, "energy_eV": 0.43, "by_charge_with_fermi_level_at_valence_band_top_eV": {"+3": 0.34, "−1": 4.06}}, "rev-vdW-DF2": {"program": "VASP, shifted towards our DFT code", "charge": -1, "energy_eV": 0.32}, "agreement": {"on_the_sign": "they agree", "spread_eV": 0.13, "spread_as_percent_of_the_mean_size": 37}}, "explaining_quantities": {"about": "These are for the first supercell, and the charges that came out stable, except those whose energy is only an estimate. Each functional relaxes from the last one's structure, and stops once it's predicted to gain under 8 meV more (16 in r²SCAN, after its first step), so distances may be a few hundredths of an Å off its own minimum, or still the last one's. One k-point can split bonds that should be equal, by as much as 6% for a soft centre in a narrow gap, and so a splitting of that size doesn't show a real distortion. A guest's move off its site may be false too. Orbitals are Kohn–Sham ones at the supercell's one k-point, which misses the band edges, and count from that functional's own valence-band top with no correction for the cell's charge, so they aren't transition levels. The nearest atoms needn't all be bonded.", "host_band_edges_on_r²SCAN's_structure_with_the_mean_potentials_aligned": {"r²SCAN": {"valence_band_top_eV": 0.0, "conduction_band_bottom_eV": 5.95}, "HSE06": {"valence_band_top_eV": -0.82, "conduction_band_bottom_eV": 6.43}}, "host_static_permittivity_in_r²SCAN_principal_values": [11.6, 11.6, 11.6], "r²SCAN": {"moments_and_shares": "within VASP's atomic spheres", "nearest_atoms_of_the_replaced_atom_Å": {"O": [1.63, 1.63, 1.63, 1.63]}, "by_charge": {"+3": {"nearest_atoms_Å": {"O": [1.71, 1.71, 1.81, 1.81]}, "guest_off_its_site_Å": 1.79, "largest_move_of_a_host_atom_Å": 1.28, "the_cell's_moment_μB": 2, "moment_on_the_guest_μB": 0.0, "highest_filled_orbital": {"eV": -0.05, "percent_on_the_guest": 0}, "lowest_empty_orbital": {"eV": 0.85, "percent_on_the_guest": 0}}, "0": {"nearest_atoms_Å": {"O": [1.7, 1.71, 1.71, 1.79]}, "guest_off_its_site_Å": 0.14, "largest_move_of_a_host_atom_Å": 0.15, "percent_of_the_trapped_carrier_on_the_guest": 0}, "-1": {"nearest_atoms_Å": {"O": [1.73, 1.73, 1.73, 1.73]}, "guest_off_its_site_Å": 0.0, "largest_move_of_a_host_atom_Å": 0.11, "the_cell's_moment_μB": 0, "highest_filled_orbital": {"eV": 0.04, "percent_on_the_guest": 0}, "lowest_empty_orbital": {"eV": 5.96, "percent_on_the_guest": 0}}}}, "HSE06": {"moments_and_shares": "Hirshfeld's and Voronoi's, in our DFT code", "nearest_atoms_of_the_replaced_atom_Å": {"O": [1.62, 1.62, 1.62, 1.62]}, "by_charge": {"+3": {"nearest_atoms_Å": {"O": [1.7, 1.7, 1.8, 1.81]}, "guest_off_its_site_Å": 1.79, "largest_move_of_a_host_atom_Å": 1.21, "the_cell's_moment_μB": 2, "moment_on_the_guest_μB": 0.01, "highest_filled_orbital": {"eV": -0.04, "percent_on_the_guest": 0}, "lowest_empty_orbital": {"eV": 2.67, "percent_on_the_guest": 0}}, "-1": {"nearest_atoms_Å": {"O": [1.73, 1.73, 1.73, 1.73]}, "guest_off_its_site_Å": 0.0, "largest_move_of_a_host_atom_Å": 0.12, "the_cell's_moment_μB": 0, "highest_filled_orbital": {"eV": 0.07, "percent_on_the_guest": 0}, "lowest_empty_orbital": {"eV": 7.25, "percent_on_the_guest": 0}}}}, "DD-RSH-CAM": {"moments_and_shares": "Hirshfeld's and Voronoi's, in our DFT code", "nearest_atoms_of_the_replaced_atom_Å": {"O": [1.61, 1.61, 1.61, 1.61]}, "by_charge": {"+3": {"nearest_atoms_Å": {"O": [1.7, 1.7, 1.79, 1.79]}, "guest_off_its_site_Å": 1.8, "largest_move_of_a_host_atom_Å": 1.28, "the_cell's_moment_μB": 2, "moment_on_the_guest_μB": 0.01, "highest_filled_orbital": {"eV": -0.03, "percent_on_the_guest": 0}, "lowest_empty_orbital": {"eV": 4.88, "percent_on_the_guest": 0}}, "-1": {"nearest_atoms_Å": {"O": [1.72, 1.72, 1.72, 1.72]}, "guest_off_its_site_Å": 0.0, "largest_move_of_a_host_atom_Å": 0.12, "the_cell's_moment_μB": 0, "highest_filled_orbital": {"eV": 0.07, "percent_on_the_guest": 0}, "lowest_empty_orbital": {"eV": 8.89, "percent_on_the_guest": 0}}}}}, "structure": {"host": {"relaxed_in": "r²SCAN", "relaxed_by": "our DFT code", "origin_choice": 2, "cell": {"a": 6.581, "c": 5.971}, "sites": [["Hf", "4a", 0, 0.75, 0.125], ["Si", "4b", 0, 0.25, 0.375], ["O", "16h", 0, 0.0654, 0.1948]], "starting_structure": "a measured one from the Crystallography Open Database"}, "defect_in_r²SCAN": {"supercell_vectors_Å": [[6.581, -6.581, 5.971], [6.581, 6.581, 5.971], [-6.581, -6.581, 5.971]], "the_16_nearest_atoms_from_the_guest_by_charge_Å": {"+3": [["O", -1.17, 0.01, -1.24], ["O", -0.02, -1.17, 1.24], ["O", -0.04, 1.75, 0.46], ["O", 1.75, -0.07, -0.47], ["Si", -1.34, 2.01, 1.5], ["Si", 2.02, -1.35, -1.51], ["O", -2.08, -2.01, 0.1], ["O", 2.09, 0.78, 1.87], ["O", 0.8, 2.08, -1.89], ["Hf", -1.34, 2.06, -1.64], ["Hf", 2.07, -1.36, 1.61], ["O", -1.39, 0.76, 2.53], ["O", 0.78, -1.4, -2.55], ["Hf", 2.15, 2.13, -0.02], ["O", -1.5, -2.49, -0.86], ["O", -2.47, 2.04, 0.36]], "0": [["O", 0.0, -1.13, -1.27], ["O", -1.27, 0.11, 1.13], ["O", 1.27, 0.11, 1.13], ["O", 0.0, 1.38, -1.15], ["Hf", 0.0, 0.13, 2.93], ["Hf", 0.0, 0.07, -3.09], ["O", 0.0, -1.96, 2.53], ["O", -2.05, 0.17, -2.59], ["O", 2.05, 0.17, -2.59], ["O", 0.0, 2.21, 2.53], ["O", 1.22, -3.14, 0.36], ["O", -1.22, -3.14, 0.36], ["Si", 0.0, -3.16, 1.44], ["O", 3.28, -1.09, -0.46], ["O", -3.28, -1.09, -0.46], ["Hf", 0.0, -3.15, -1.57]], "-1": [["O", 0.0, -1.26, -1.18], ["O", -1.26, 0.0, 1.18], ["O", 0.0, 1.26, -1.18], ["O", 1.26, 0.0, 1.18], ["Hf", 0.0, 0.0, -2.96], ["Hf", 0.0, 0.0, 2.96], ["O", 2.09, 0.0, -2.58], ["O", -2.09, 0.0, -2.59], ["O", 0.0, 2.09, 2.59], ["O", 0.0, -2.09, 2.59], ["O", 3.28, 1.22, -0.42], ["O", -3.28, 1.22, -0.42], ["O", 1.22, 3.28, 0.42], ["O", -1.22, 3.28, 0.42], ["O", 1.22, -3.28, 0.42], ["O", -3.28, -1.22, -0.42]]}}}, "notes": {"on all the methods": ["Charges from +3 to −1 were calculated, in a supercell of 96 atoms whose images lie 11.1 Å apart. There, at one mean-value k-point, away from Γ, VASP relaxed 17 defect structures with PBEsol, and then, with r²SCAN, the best at each charge that the defect held. A relaxation stops, often at its first step in the second functional, once it is predicted to gain under 4 meV more in the first or 8 meV in the second (16 after its first step), and that gain is counted. One that runs out of steps may have up to 50 meV left. The size correction (after Kumagai and Oba) uses a static permittivity of 11.6. Of the structures in PBEsol, 4 began from random distortions, at a charge of −1. Where PBEsol left other forms near the best there, the lowest few were relaxed in r²SCAN too. Last, two in PBEsol began from the best structure of a nearby charge. That stage found no clearly lower state that is counted. After all that, three more structures were supplied, since other runs of ours suggested a lower state or a further stable charge. At +2 and +1 there were two from a separate search of ours for the same defect, in r²SCAN and HSE06, whose moves of the atoms were copied from a wider supercell. At +3 there was one that we had reached by relaxations, at this charge or others, from a structure that our searches by DFT had found for another guest in this crystal. Each was relaxed in r²SCAN in the first supercell and, if it was sound there, in the larger one, which decides. That lowered r²SCAN's own state by 0.80 eV at +1. At +3 and +2 it gave the only state that the defect holds by itself in r²SCAN. This study's search in PBEsol hadn't reached +3 and +2.", "Only the nearest neighbours are listed, so longer bonds may be left out.", "Every value leaves out spin–orbit coupling, which in r²SCAN hardly changes the host's gap.", "The host was relaxed with its symmetry kept. On a coarser k-mesh that both codes took, VASP's gap with the supercell's PAW files differs from our DFT code's in HSE06 by −0.108 eV (−1.5%), and in DD-RSH-CAM by −0.195 eV (−2.2%). The conduction-band bottom is set by our DFT code's gap, so depths below it from VASP's cells would change by as much against VASP's own.", "DD-RSH-CAM's share of exact exchange comes from the electronic permittivity in r²SCAN, and wasn't made self-consistent. Fitted to the screening in the random-phase approximation on r²SCAN's bands, its inverse range is 1.49 Å⁻¹.", "The search can still miss a lower structure. In 91 settled defects of a random sample, twelve further random starting structures at each charge that they held lowered the least energy at some Fermi level by over 0.1 eV in 11, in r²SCAN's first supercell. The median of those falls was 0.4 eV (17% of the gap), and the largest 1.9 eV. Counting unstable charges too, 27 of 424 states fell by over 0.1 eV. This record's values include no such further random structures.", "To scale any error here, 0.1 eV is 1.4% of this crystal's gap in HSE06. The tests and other runs of ours that the methods' notes cite mostly used earlier builds of the programs."], "on r²SCAN": ["Aligned by the mean electrostatic potential, HSE06's valence-band top lies 0.82 eV below r²SCAN's, and its conduction-band bottom 0.48 eV above r²SCAN's, whose gap is 5.95 eV with the supercell's settings. Unless it is said below, a deep level stays put while those edges move, so its depth changes by that edge's shift.", "With r²SCAN, VASP also relaxed the states that are stable or nearly so in a larger supercell, of 252 atoms whose images lie 14.5 Å apart, and corrected them likewise. That changed their energies by +0.12 eV at +3, +0.01 eV at +2, −0.02 eV at +1, −0.04 eV at 0 with the hole trapped and +0.01 eV at −1. The results include those changes, while the structures and the relaxation that follows a capture are the first cell's. Any other charge takes the change of the nearest one that was repeated without a trapped carrier. Counting from the valence-band top, the first cell alone gave (+3/0) unsettled at 0.70 eV; (0/−1) at 1.12 eV.", "The level (+3/0) isn't settled, since if the localised hole comes out too deep, it comes out too near the valence band. The crossing (+3/−1) doesn't depend on that, and lies 0.78 eV above the valence-band top. At the level (0/−1) the hole is localised on a single O (one with 1 Al and 2 Hf neighbours). Its energy is taken from the orbital that it empties, in the distorted cell with that orbital filled, since r²SCAN would spread it out, and moves with the valence-band top from r²SCAN to HSE06.", "At a charge of −1, it has 4 O at 1.73 Å, where Si had 4 O at 1.62 Å. At a charge of +3, with two unpaired electrons and 87% of the atoms' spin on two O, it has 4 O at 1.71 to 1.81 Å, where Si had 4 O at 1.62 Å (of which 2 O are now 2.89 to 3.03 Å away), and lies 1.8 Å off the site, and one O atom has moved 1.3 Å off its site, and two O have formed a bond of 1.23 Å. At a charge of 0 the defect has the localised hole. 78% of its orbital is on one O. The O's bond to Al, of 1.73 Å, lengthens by 0.07 Å, and its 2 bonds to Hf, of 2.02 to 2.18 Å, lengthen by 0.16 Å.", "At a charge of 0 the defect can capture an electron from the conduction-band bottom, which frees 6.08 eV. The atoms then move, by 2.7 amu^½ Å in mass-weighted distance, and give 1.23 eV to phonons, so the emission peaks at 4.84 eV. Of that relaxation, 0.37 eV is the correction for the cell's size, mostly for the ions' polarisation beyond it. The motion and its forces are only those within the cell. By the forces that set off that motion, the phonons' mean energy is 61 meV, and so the Huang–Rhys factor is 20. That makes the band 0.65 eV wide at half its height in the cold, and 0.71 eV at 300 K. The two states' parabolas cross 4.8 eV up, which is the classical barrier to capture without light. Any error in HSE06's gap passes into these energies. Stiff modes rule the phonons' mean energy, so the Huang–Rhys factor is a lower bound. The electron is taken from its band's edge, though by this method it first traps itself in this crystal, by 0.55 eV, which would lower the zero-phonon line by as much. In our tests of an earlier version of this method in GaN, emission peaks were 0.15 to 0.9 eV too low, or 4 to 26% of its gap.", "The study stops at a charge of +3, though the defect may have more electrons to lose. So a level may be missing, and the formation energy too high where the Fermi level is low.", "By this method a hole also traps itself in the perfect crystal, by 0.36 eV, so no more than the rest of its depth binds it to the defect.", "These numbers aren't settled, and are only for information. Counted from the valence-band top, the runs put the level (+3/0) at 0.65 eV.", "O₂ is taken as no richer than at 1000 K and 1 bar, and all else is at 0 K. With the Fermi level less than 3.81 eV below the conduction-band bottom its energy is below zero, so it would form until it had pushed the Fermi level back.", "HSE06 often makes so wide a gap too narrow, by a few tenths of an eV or, in the widest, by over 2 eV, so levels may lie further from one edge or both than is given, and one just inside the true gap may be missed. The edges' error also passes into the formation energies of charged states, and of those with a shallow or localised carrier.", "At a charge of +3, some of the holes are in a bond between the host's own O atoms. In r²SCAN the lowest such bond that we found in the perfect crystal, calculated likewise, has its own level (+2/0) 0.18 eV below the valence-band top.", "The chemical potentials rest on energies at 0 K in r²SCAN, by our DFT code, of the elements, the host and any competing phases, each relaxed within its symmetry and searched for lower magnetic states in small cells. Those phases were picked from lists of known and predicted crystals by earlier calculations and learned potentials' estimates, so one may have been missed. Unmeasured cells that seem to be only the host with a little of the guest weren't counted.", "Between the charges +3 and −1 this Al's Bader charge changes by only 0.01 e, so the carriers that make that difference probably lie mostly on the host's atoms."], "on HSE06": ["Our DFT code then relaxed the perfect cell and eight of the defect's structures in HSE06, on the same lattice. The perfect cell's atoms moved by up to 0.01 Å, which gained 0.07 eV, and the defect's structures were given the same moves beforehand. The valence-band top and the gap of 7.24 eV are HSE06's by our DFT code for the crystal's own cell, whose atoms were relaxed likewise, but on a k-mesh and with its symmetry kept. That hardly changed the gap.", "At each structure's end our DFT code searched for a lower electronic state, with the net spin free. The atoms were held in that search, so it can miss a state that is lower only once they have moved. For the states that count it found none more than 0.03 eV lower.", "At a charge of +1 the defect was also relaxed from this hybrid's state at a charge of 0, with a further hole put on another O nearby, which gave a lower state than it had until then. Last, this hybrid relaxed the defect straight from each supplied structure. At +3, +2 and +1 that gave the state that counts, whose gain on relaxing is from there.", "With r²SCAN, VASP also relaxed the states that are stable or nearly so in a larger supercell, of 252 atoms whose images lie 14.5 Å apart, and corrected them likewise. That changed their energies by +0.12 eV at +3, +0.01 eV at +2, −0.02 eV at +1, −0.04 eV at 0 and +0.01 eV at −1. HSE06 wasn't run in that cell, and its energies at those charges are given the same changes. Any other charge takes the change of the nearest one that was repeated without a trapped carrier. Where its own hole is spread and not trapped, that state takes the change of the one without it.", "As the Fermi level rises through the gap, the defect's charge goes from +3 to −1. (+3/−1) lies 0.93 eV above the valence-band top and 6.32 eV below the conduction-band bottom. It takes more than one electron at once (negative U), and there the charge +2 lies 0.21 eV higher, +1 lies 0.62 eV higher and 0 lies 0.23 eV higher.", "Counting from the valence-band top, the study from r²SCAN's energies, in the same gap, has (+3/0) unsettled at 0.65 eV; (0/−1) at 1.17 eV. That study's energy at a charge of 0 isn't plain r²SCAN's, whose self-interaction tends to spread a carrier. The trapped hole's energy is taken from its orbital, as calculated in the same structure without that carrier.", "At a charge of −1, it has 4 O at 1.73 Å, where Si had 4 O at 1.62 Å. At a charge of +3, with two unpaired electrons and 91% of the atoms' spin on two O, it has 4 O at 1.70 to 1.81 Å, where Si had 4 O at 1.62 Å (of which 2 O are now 2.92 to 2.99 Å away), and lies 1.8 Å off the site, and one O atom has moved 1.2 Å off its site, and two O have formed a bond of 1.18 Å.", "At a charge of +1 it can rearrange, but the best such structure that was found misses being stable by 0.62 eV where it comes nearest: it has 4 O at 1.70 to 1.87 Å, where Si had 4 O at 1.62 Å, and 2 O atoms have moved 0.7 to 0.8 Å off their sites, and two O have formed a bond of 1.46 Å.", "The defect's own relaxation in HSE06 gained 0.07 eV at +3, 0.56 eV at +2, 0.35 eV at +1, 0.02 eV at 0 and 0.02 eV at −1. With self-interaction taken out, the study in r²SCAN traps a hole 1.17 eV from the valence-band top, at a charge of 0. Methods can differ by half an eV or more on such a carrier, even on one structure.", "The following capture's numbers are only for information, and aren't settled, since one of its two states isn't counted as stable. At a charge of 0 the defect can capture an electron from the conduction-band bottom, which frees 6.55 eV. The atoms then move, by 2.7 amu^½ Å in mass-weighted distance, and give 1.34 eV to phonons, so the emission peaks at 5.21 eV. Of that relaxation, 0.38 eV is the correction for the cell's size, mostly for the ions' polarisation beyond it. The motion and its forces are only those within the cell. By the forces that set off that motion, the phonons' mean energy is 61 meV, and so the Huang–Rhys factor is 22. That makes the band 0.67 eV wide at half its height in the cold, and 0.74 eV at 300 K. The two states' parabolas cross 5.1 eV up, which is the classical barrier to capture without light. Any error in HSE06's gap passes into these energies. This capture is at the level (0/−1), 0.70 eV above the valence-band top and 6.55 eV below the conduction-band bottom. That isn't among the levels above, since the state at a charge of 0 misses being stable by 0.23 eV where it comes nearest. In that state, with one unpaired electron and 78% of the atoms' spin on one O, it has 4 O at 1.70 to 1.81 Å, where Si had 4 O at 1.62 Å.", "The study stops at a charge of +3, though the defect may have more electrons to lose. So a level may be missing where the Fermi level is low.", "HSE06 often makes so wide a gap too narrow, by a few tenths of an eV or, in the widest, by over 2 eV, so levels may lie further from one edge or both than is given, and one just inside the true gap may be missed.", "The search can miss holes that are trapped on separate anions, and the hybrid was given a further start for them only where its notes say so, on one choice of atoms. So a state with several holes may lie lower than any here, by some tenths of an eV or more, which would move or add levels on the valence band's side.", "At a charge of +3, some of the holes are in a bond between the host's own O atoms. In HSE06 the lowest such bond that we found in the perfect crystal, calculated likewise, has its own level (+2/0) 0.07 eV below the valence-band top.", "A further hole began with its spin parallel to the others. "], "on DD-RSH-CAM": ["Our DFT code then relaxed the perfect cell and eight of the defect's structures in DD-RSH-CAM, on the same lattice. The perfect cell's atoms moved by up to 0.01 Å, which gained 0.30 eV, and the defect's structures were given the same moves beforehand. The valence-band top and the gap of 8.89 eV are DD-RSH-CAM's by our DFT code for the crystal's own cell, whose atoms were relaxed likewise, but on a k-mesh and with its symmetry kept. That narrowed the gap by 0.03 eV. DD-RSH-CAM's share of exact exchange falls from 100% at short range to 27% at long range, which is the inverse of the crystal's electronic permittivity, and is half way between at 0.3 Å. Where a band edge is made of d levels whose shell isn't full, DD-RSH-CAM's gap can be far too wide: by 1 to 3 eV in the monoxides from MnO to NiO (Liu et al., 2020, J. Phys.: Condens. Matter 32, 015502). In our tests it is 0.7 eV too wide in TiO₂, whose shell is empty, and in LiCoO₂, whose cobalt has no moment, it is 6.5 eV where HSE06 gives 4.2.", "At each structure's end our DFT code searched for a lower electronic state, with the net spin free. The atoms were held in that search, so it can miss a state that is lower only once they have moved. For the states that count it found none more than 0.03 eV lower.", "At a charge of +1 the defect was also relaxed from this hybrid's state at a charge of 0, with a further hole put on another O nearby, which gave the state that counts, whose gain on relaxing is from there. It takes the larger supercell's change at 0, whatever is said of its own charge. Last, this hybrid relaxed the defect straight from each supplied structure. At +3 and +2 that gave the state that counts, whose gain on relaxing is from there. At +1 that gave no clearly lower state that is counted.", "With r²SCAN, VASP also relaxed the states that are stable or nearly so in a larger supercell, of 252 atoms whose images lie 14.5 Å apart, and corrected them likewise. That changed their energies by +0.12 eV at +3, +0.01 eV at +2, −0.02 eV at +1, −0.04 eV at 0 and +0.01 eV at −1. DD-RSH-CAM wasn't run in that cell, and its energies at those charges are given the same changes. Any other charge takes the change of the nearest one that was repeated without a trapped carrier. Where its own hole is spread and not trapped, that state takes the change of the one without it.", "As the Fermi level rises through the gap, the defect's charge goes from +3 to −1. (+3/−1) lies 2.04 eV above the valence-band top and 6.85 eV below the conduction-band bottom. It takes more than one electron at once (negative U), and there the charge +2 lies 0.21 eV higher, +1 lies 0.67 eV higher and 0 lies 0.07 eV higher.", "Counting from the valence-band top, the study from r²SCAN's energies, in HSE06's gap of 7.2 eV, has (+3/0) unsettled at 0.65 eV; (0/−1) at 1.17 eV. That puts (0/−1) 6.08 eV below HSE06's conduction-band bottom. That study's energy at a charge of 0 isn't plain r²SCAN's, whose self-interaction tends to spread a carrier. The trapped hole's energy is taken from its orbital, as calculated in the same structure without that carrier.", "At a charge of −1, it has 4 O at 1.72 Å, where Si had 4 O at 1.61 Å. At a charge of +3, with two unpaired electrons and 94% of the atoms' spin on two O, it has 4 O at 1.70 to 1.79 Å, where Si had 4 O at 1.61 Å (of which 2 O are now 2.91 to 3.01 Å away), and lies 1.8 Å off the site, and one O atom has moved 1.3 Å off its site, and two O have formed a bond of 1.17 Å.", "The defect's own relaxation in DD-RSH-CAM gained 0.13 eV at +3, 0.58 eV at +2, 0.56 eV at +1, 0.03 eV at 0 and 0.01 eV at −1. With self-interaction taken out, the study in r²SCAN traps a hole 1.17 eV from the valence-band top, at a charge of 0. Methods can differ by half an eV or more on such a carrier, even on one structure.", "The following capture's numbers are only for information, and aren't settled, since one of its two states isn't counted as stable. At a charge of 0 the defect can capture an electron from the conduction-band bottom, which frees 6.93 eV. The atoms then move, by 3.0 amu^½ Å in mass-weighted distance, and give 1.57 eV to phonons, so the emission peaks at 5.36 eV. Of that relaxation, 0.37 eV is the correction for the cell's size, mostly for the ions' polarisation beyond it. The motion and its forces are only those within the cell. By the forces that set off that motion, the phonons' mean energy is 60 meV, and so the Huang–Rhys factor is 26. That makes the band 0.73 eV wide at half its height in the cold, and 0.80 eV at 300 K. The two states' parabolas cross 4.6 eV up, which is the classical barrier to capture without light. Any error in DD-RSH-CAM's gap passes into these energies. This capture is at the level (0/−1), 1.97 eV above the valence-band top and 6.93 eV below the conduction-band bottom. That isn't among the levels above, since the state at a charge of 0 misses being stable by 0.07 eV where it comes nearest. In that state, with one unpaired electron and 87% of the atoms' spin on one O, it has 4 O at 1.69 to 1.83 Å, where Si had 4 O at 1.61 Å.", "The study stops at a charge of +3, though the defect may have more electrons to lose. So a level may be missing where the Fermi level is low.", "The search can miss holes that are trapped on separate anions, and the hybrid was given a further start for them only where its notes say so, on one choice of atoms. So a state with several holes may lie lower than any here, by some tenths of an eV or more, which would move or add levels on the valence band's side.", "At a charge of +3, some of the holes are in a bond between the host's own O atoms. In DD-RSH-CAM the lowest such bond that we found in the perfect crystal, calculated likewise, has its own level (+2/0) 0.98 eV above the valence-band top. To move two of the defect's holes into one far away would cost 2.78 eV at +3.", "A further hole began with its spin parallel to the others. "]}, "run_times": ["HSE06 single point, with a search for lower states, in our DFT code, 2 runs (96 atoms): 419 to 1,810 s each on 8 vCPUs (Intel Xeon).", "HSE06 relaxation, with a search for lower states, in our DFT code, 6 runs (96 atoms): 587 to 6,297 s each on 8 vCPUs (AMD EPYC, Intel Xeon).", "HSE06 band edges of the host in our DFT code (12 atoms): 18 s on 16 vCPUs (AMD EPYC).", "HSE06 relaxation of the host's own cell in our DFT code (12 atoms): 39 s on 8 vCPUs (AMD EPYC).", "HSE06 band edges of the host in our DFT code (12 atoms): 88 s on 8 vCPUs (Intel Xeon).", "DD-RSH-CAM single point, with a search for lower states, in our DFT code, 2 runs (96 atoms): 649 to 2,568 s each on 8 vCPUs (Intel Xeon).", "DD-RSH-CAM relaxation, with a search for lower states, in our DFT code, 6 runs (96 atoms): 1,277 to 11,222 s each on 8 vCPUs (AMD EPYC, Intel Xeon).", "DD-RSH-CAM band edges of the host in our DFT code (12 atoms): 33 s on 16 vCPUs (AMD EPYC).", "DD-RSH-CAM relaxation of the host's own cell in our DFT code (12 atoms): 637 s on 8 vCPUs (Intel Xeon).", "DD-RSH-CAM band edges of the host in our DFT code (12 atoms): 148 s on 8 vCPUs (Intel Xeon).", "HSE06 relaxation, with a search for lower states, in our DFT code, 3 runs (96 atoms): 23 to 51 s each on one H100.", "DD-RSH-CAM relaxation, with a search for lower states, in our DFT code, 3 runs (96 atoms): 40 to 106 s each on one H100.", "HSE06 single point of a reference in our DFT code, 2 runs (1 to 2 atoms): 11 s each on 8 vCPUs (AMD EPYC).", "r²SCAN single point, with a search for lower states, in our DFT code, 4 runs (96 atoms): 97 to 328 s each on 8 vCPUs (AMD EPYC 9755, Intel Xeon).", "r²SCAN single point of a reference in our DFT code, 2 runs (1 to 2 atoms): 3 s each on 8 vCPUs (AMD EPYC)."]}